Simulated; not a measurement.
{"material": "amorphous SiO₂/largely crystalline HfO₂ with an oxide layer of 50% Sm and 50% Te", "family": "dipole layers between amorphous silica and largely crystalline hafnia", "design": {"dopant": "Sm", "codopant": "Te", "share": 50}, "added_cations_1e14_per_cm2": {"Sm": 3.63, "Te": 3.63}, "method": "Learned potentials made this structure. NEP89 quenched the two films, and PET-MAD relaxed them, and then, with every mass set to 25 u, melted the middle of the stack at 5000 K, held it at 3200 K for 4.5 ps, cooled it to 1400 K in 9 ps and then to 100 K, and relaxed it. r²SCAN in our DFT code at 500 eV (PAW, Γ point, dipole correction) then relaxed it for up to 12 steps, towards 0.12 eV/Å. Atoms tagged 0 stayed where the potentials put them, and those tagged 2 moved as one body. The undoped stacks' and crystalline oxides' values were calculated beforehand in our DFT code, with the same PAW files. A threshold shift is the vacuum step of a blank, which is the same stack with a layer of HfO₂, less this stack's. The learned potential is poor for open 4f shells, so it melted Y in place of Sm, and only the DFT relaxation tells the two apart. There Sm is trivalent, with its 4f electrons held in the core, so their levels are left out of the gap.", "check_against_measurements": "This method missed its check: for six elements, differences between mean shifts were 0.32 V off, where 0.25 was allowed and predicting no change gives 0.44. That supports a large change's direction, and not its size. The other quantities are unchecked. No measured shift was compared for Sm. No measured shift was compared for Te.", "limits": "There is no silicon channel, gate metal or fixed charge, and the layer was put at the interface by hand. The potentials have no explicit long-range electrostatics. PET-MAD's energies favour large dipoles more than r²SCAN's do, so it probably exaggerates differences between layers. The slab's free faces can set its gap. The melt's height is fixed by an assumed volume for each oxide, which the added thickness mostly repeats.", "note": "This is one small glass. Its step scatters from glass to glass by 0.6 to 1.2 V, depending on the layer, so only the mean of many is a prediction. A state's shares are as our DFT code divides it among the atoms, and another division would give other shares.", "caution": "Some of these results are doubtful; see the notes after them.", "zero_of_the_shifts": "The blank only adds HfO₂ to HfO₂, which should shift nothing, yet its vacuum step lies 0.26 ± 0.05 V from that of the stack with no layer, for an unknown cause. So the zero of these shifts is unsure by about that much, and those from the blank were mostly more negative than the measured ones.", "threshold_shift_of_all_cells_V": {"mean": -0.492, "standard_error": 0.078, "cells": 128, "mean_from_the_stack_with_no_layer": -0.228}, "r2SCAN": {"vacuum_step_hafnia_less_silica_eV": -1.038, "slab_gap_eV": 3.795, "highest_filled_state_shares": {"O": 0.95, "Si": 0.0, "Hf": 0.05, "Te": 0.0, "Sm": 0.0}, "lowest_empty_state_shares": {"O": 0.47, "Si": 0.0, "Hf": 0.01, "Te": 0.46, "Sm": 0.06}, "threshold_shift_V": -0.57, "largest_force_left_eV_per_angstrom": 0.08, "dopants": {"Sm": {"effective_coordination_number": 6.13, "oxygen_bond_angstrom": 2.347, "share_of_its_oxygens_on_Si": 0.14, "share_of_its_oxygens_on_Hf": 0.67}, "Te": {"effective_coordination_number": 3.2, "oxygen_bond_angstrom": 1.894, "share_of_its_oxygens_on_Si": 0.0, "share_of_its_oxygens_on_Hf": 0.62}}, "Si_O_Si_bridges": 47, "oxygens_on_one_Si": 3, "O_O_bonds": 0}, "structure_from_the_learned_potentials": {"cell_angstrom": [10.5, 10.5, 30.0], "elements": "O O O Si O Si O Si O O O Si Si O Si O Si O O Si O O O Si Si O O O Si Si O Si O Si O Si O Si O Si O O Si O Si O O O O Si O O O O O O O O O O Si O Si O Si O O O O O Si O Hf Hf O Hf O O O O O O Hf O Hf Hf O Hf O Hf O O O O O Hf Hf Hf O O Hf O Hf O O O O Hf Hf O O O Hf O O O Hf O O Hf O O O Hf O O O O O O Hf O Hf O O O Hf O O Hf O O Hf O Te O Sm Sm O O Te O Te O O O O Sm Te O O O O Sm O O", "tags": "1110100110100011111010010000001110010101011001001011010100111100100011102221121221221211112211121112121211212121221211222122212121112122121212211111111111111111111111", "positions_angstrom": [[2.598, 5.68, 10.053], [4.025, 1.493, 12.04], [4.539, 0.145, 9.919], [3.048, 6.274, 8.633], [5.866, 5.793, 10.143], [3.704, 4.766, 6.168], [3.866, 1.414, 7.678], [4.492, 0.064, 11.521], [0.543, 9.783, 12.358], [5.513, 8.206, 5.553], [6.133, 5.035, 12.533], [8.765, 9.824, 6.486], [5.03, 0.634, 8.495], [2.208, 0.648, 5.729], [1.91, 9.264, 11.571], [5.981, 10.115, 11.997], [5.676, 7.113, 9.23], [8.384, 8.883, 11.788], [8.539, 1.665, 9.971], [8.962, 6.721, 6.677], [3.872, 6.591, 12.152], [8.94, 5.704, 7.957], [10.147, 10.12, 5.641], [2.394, 6.302, 11.534], [7.987, 1.631, 8.472], [7.657, 6.452, 5.706], [0.04, 3.918, 9.114], [5.44, 9.821, 7.604], [5.764, 9.775, 5.996], [8.961, 4.293, 8.753], [3.379, 9.562, 12.21], [6.772, 8.728, 11.606], [0.827, 1.56, 9.258], [3.611, 1.467, 6.078], [2.461, 5.691, 5.565], [5.27, 6.404, 12.929], [8.666, 0.412, 7.676], [8.696, 2.22, 11.474], [1.766, 6.825, 7.812], [0.807, 10.446, 9.207], [6.324, 6.992, 7.75], [7.917, 4.433, 9.999], [3.824, 3.031, 11.592], [6.371, 1.542, 8.545], [6.106, 6.777, 6.145], [9.974, 9.919, 10.004], [8.414, 3.063, 7.823], [5.112, 5.533, 5.742], [2.024, 9.985, 10.144], [1.471, 6.856, 6.203], [6.362, 8.331, 10.089], [8.972, 0.822, 12.281], [4.819, 0.511, 5.401], [1.379, 5.428, 12.365], [8.879, 8.308, 7.082], [5.108, 3.469, 10.713], [3.632, 4.993, 7.788], [3.628, 3.132, 5.755], [1.66, 7.721, 11.365], [10.284, 2.877, 11.52], [9.577, 9.964, 11.591], [6.254, 7.654, 12.686], [1.202, 9.896, 6.148], [1.726, 8.403, 5.668], [6.514, 4.387, 10.979], [1.096, 9.805, 7.752], [4.09, 7.516, 8.831], [7.354, 10.024, 5.669], [7.444, 3.096, 11.935], [2.269, 3.077, 10.89], [0.786, 2.906, 10.159], [10.402, 6.494, 5.935], [4.118, 9.382, 24.165], [9.374, 9.377, 24.177], [5.264, 0.629, 24.599], [3.196, 9.337, 20.424], [1.7, 4.212, 20.78], [0.338, 2.377, 22.78], [9.681, 1.991, 15.183], [5.59, 5.881, 22.78], [5.26, 4.132, 24.594], [4.274, 4.229, 20.655], [4.114, 5.879, 24.164], [8.12, 2.378, 22.594], [5.786, 4.138, 19.295], [1.455, 0.629, 23.062], [9.454, 3.994, 20.638], [0.494, 7.757, 19.137], [9.772, 4.366, 17.211], [8.531, 5.878, 20.516], [0.341, 9.379, 22.782], [8.115, 5.881, 22.593], [1.722, 0.631, 20.95], [1.919, 1.883, 14.834], [4.01, 4.132, 16.135], [1.45, 7.628, 23.058], [5.415, 4.096, 14.64], [3.18, 2.37, 20.477], [7.01, 7.633, 20.979], [2.824, 0.634, 24.538], [0.501, 0.548, 19.257], [0.017, 7.624, 24.592], [3.06, 5.921, 20.504], [5.26, 7.63, 24.595], [4.337, 0.585, 16.732], [7.087, 2.604, 18.793], [8.078, 0.63, 24.555], [5.835, 7.607, 19.343], [4.115, 2.379, 24.167], [6.942, 4.052, 20.957], [2.863, 5.876, 22.575], [6.997, 0.803, 16.586], [1.451, 4.127, 23.06], [2.869, 9.39, 22.577], [1.011, 5.052, 15.178], [5.595, 9.382, 22.785], [8.318, 2.291, 20.466], [7.079, 5.852, 19.054], [2.82, 4.13, 24.533], [9.372, 2.375, 24.177], [0.335, 5.876, 22.777], [9.534, 0.632, 20.711], [8.075, 7.63, 24.55], [6.706, 4.13, 23.076], [0.017, 4.126, 24.594], [4.543, 9.102, 18.87], [2.868, 2.377, 22.576], [4.448, 2.588, 18.734], [2.821, 7.631, 24.527], [6.989, 0.644, 20.822], [8.382, 9.404, 20.435], [0.307, 7.185, 17.01], [9.369, 5.875, 24.176], [7.081, 9.152, 18.9], [8.074, 4.128, 24.55], [8.124, 9.387, 22.594], [0.369, 3.95, 19.118], [0.021, 0.626, 24.597], [1.714, 7.606, 20.93], [6.71, 0.63, 23.079], [4.207, 0.632, 20.487], [5.594, 2.38, 22.786], [6.705, 7.63, 23.077], [9.504, 7.703, 20.654], [3.128, 5.769, 17.093], [2.064, 4.351, 17.758], [5.711, 0.521, 18.827], [2.926, 2.317, 17.018], [6.975, 3.991, 15.768], [4.613, 5.764, 18.425], [10.017, 5.821, 16.002], [4.34, 7.467, 20.738], [0.511, 0.689, 15.276], [9.697, 2.242, 18.755], [5.03, 6.091, 14.487], [5.314, 2.015, 14.53], [9.789, 9.43, 18.837], [1.422, 3.706, 13.44], [5.621, 0.392, 15.364], [2.31, 6.66, 18.735], [10.205, 5.859, 19.266], [1.792, 2.25, 19.008], [0.996, 0.84, 17.086], [8.279, 2.669, 16.811], [3.627, 3.785, 13.026], [1.802, 9.428, 19.005]]}, "structure_after_r2SCAN": {"cell_angstrom": [10.5, 10.5, 30.0], "elements": "O O O Si O Si O Si O O O Si Si O Si O Si O O Si O O O Si Si O O O Si Si O Si O Si O Si O Si O Si O O Si O Si O O O O Si O O O O O O O O O O Si O Si O Si O O O O O Si O Hf Hf O Hf O O O O O O Hf O Hf Hf O Hf O Hf O O O O O Hf Hf Hf O O Hf O Hf O O O O Hf Hf O O O Hf O O O Hf O O Hf O O O Hf O O O O O O Hf O Hf O O O Hf O O Hf O O Hf O Te O Sm Sm O O Te O Te O O O O Sm Te O O O O Sm O O", "tags": "1110100110100011111010010000001110010101011001001011010100111100100011102221121221221211112211121112121211212121221211222122212121112122121212211111111111111111111111", "positions_angstrom": [[2.63, 5.648, 10.047], [4.027, 1.463, 11.993], [4.544, 0.099, 9.901], [3.048, 6.274, 8.633], [5.863, 5.754, 10.097], [3.704, 4.766, 6.168], [3.866, 1.414, 7.678], [4.49, 0.029, 11.499], [0.535, 9.717, 12.338], [5.513, 8.206, 5.553], [6.127, 5.005, 12.487], [8.765, 9.824, 6.486], [5.03, 0.634, 8.495], [2.208, 0.648, 5.729], [1.916, 9.233, 11.55], [5.979, 10.077, 11.989], [5.671, 7.093, 9.224], [8.384, 8.835, 11.798], [8.536, 1.632, 9.965], [8.962, 6.721, 6.677], [3.889, 6.592, 12.143], [8.94, 5.704, 7.957], [10.147, 10.12, 5.641], [2.417, 6.276, 11.524], [7.987, 1.631, 8.472], [7.657, 6.452, 5.706], [0.04, 3.918, 9.114], [5.44, 9.821, 7.604], [5.764, 9.775, 5.996], [8.961, 4.293, 8.753], [3.379, 9.534, 12.197], [6.772, 8.686, 11.614], [0.786, 1.545, 9.212], [3.611, 1.467, 6.078], [2.461, 5.691, 5.565], [5.276, 6.363, 12.929], [8.666, 0.412, 7.676], [8.685, 2.174, 11.467], [1.766, 6.825, 7.812], [0.794, 10.433, 9.2], [6.324, 6.992, 7.75], [7.933, 4.416, 10.012], [3.817, 2.994, 11.532], [6.371, 1.542, 8.545], [6.106, 6.777, 6.145], [9.968, 9.88, 9.988], [8.414, 3.063, 7.823], [5.112, 5.533, 5.742], [2.012, 10.015, 10.155], [1.471, 6.856, 6.203], [6.37, 8.289, 10.1], [8.976, 0.77, 12.256], [4.819, 0.511, 5.401], [1.414, 5.395, 12.353], [8.879, 8.308, 7.082], [5.112, 3.431, 10.667], [3.632, 4.993, 7.788], [3.628, 3.132, 5.755], [1.685, 7.695, 11.304], [10.276, 2.824, 11.482], [9.574, 9.912, 11.569], [6.271, 7.618, 12.708], [1.202, 9.896, 6.148], [1.726, 8.403, 5.668], [6.502, 4.362, 10.946], [1.096, 9.805, 7.752], [4.09, 7.516, 8.831], [7.354, 10.024, 5.669], [7.439, 3.051, 11.929], [2.264, 3.031, 10.829], [0.779, 2.878, 10.119], [10.402, 6.494, 5.935], [3.973, 9.08, 24.012], [9.23, 9.076, 24.024], [5.12, 0.327, 24.446], [3.044, 9.011, 20.267], [1.558, 3.91, 20.632], [0.193, 2.075, 22.627], [9.705, 1.861, 14.929], [5.445, 5.579, 22.627], [5.116, 3.83, 24.441], [4.128, 3.946, 20.481], [3.969, 5.577, 24.011], [7.976, 2.076, 22.441], [5.65, 3.847, 19.14], [1.311, 0.327, 22.909], [9.31, 3.701, 20.497], [0.328, 7.491, 19.006], [9.613, 4.139, 17.108], [8.394, 5.592, 20.38], [0.196, 9.077, 22.628], [7.971, 5.579, 22.44], [1.566, 0.366, 20.792], [1.873, 1.521, 14.607], [3.827, 3.983, 15.954], [1.305, 7.326, 22.905], [5.291, 3.979, 14.551], [3.028, 2.067, 20.318], [6.864, 7.325, 20.828], [2.679, 0.332, 24.384], [0.346, 0.272, 19.107], [-0.127, 7.322, 24.439], [2.905, 5.618, 20.376], [5.115, 7.328, 24.442], [4.202, 0.215, 16.533], [6.946, 2.32, 18.627], [7.934, 0.328, 24.402], [5.693, 7.282, 19.19], [3.97, 2.077, 24.014], [6.789, 3.743, 20.799], [2.718, 5.574, 22.422], [6.87, 0.447, 16.315], [1.307, 3.825, 22.906], [2.724, 9.088, 22.424], [0.702, 4.918, 15.062], [5.451, 9.08, 22.632], [8.171, 2.0, 20.314], [6.952, 5.541, 18.904], [2.676, 3.829, 24.38], [9.227, 2.073, 24.023], [0.19, 5.574, 22.623], [9.388, 0.346, 20.564], [7.93, 7.328, 24.397], [6.561, 3.828, 22.923], [-0.128, 3.824, 24.441], [4.367, 8.745, 18.711], [2.723, 2.075, 22.423], [4.307, 2.308, 18.575], [2.676, 7.329, 24.374], [6.853, 0.338, 20.669], [8.226, 9.111, 20.286], [0.112, 6.949, 16.918], [9.225, 5.574, 24.022], [6.949, 8.797, 18.735], [7.929, 3.827, 24.397], [7.979, 9.085, 22.441], [0.219, 3.671, 18.978], [-0.123, 0.324, 24.444], [1.571, 7.318, 20.787], [6.565, 0.329, 22.926], [4.037, 0.321, 20.318], [5.45, 2.078, 22.633], [6.56, 7.328, 22.924], [9.357, 7.423, 20.522], [2.952, 5.582, 16.98], [1.911, 4.138, 17.615], [5.573, 0.197, 18.626], [2.806, 2.059, 16.823], [6.878, 3.859, 15.638], [4.485, 5.49, 18.226], [9.733, 5.632, 15.945], [4.203, 7.14, 20.598], [0.397, 0.44, 15.063], [9.555, 1.965, 18.615], [5.028, 6.012, 14.475], [5.163, 1.888, 14.567], [9.626, 9.156, 18.697], [1.29, 3.555, 13.383], [5.443, 0.152, 15.138], [2.18, 6.421, 18.606], [10.083, 5.58, 19.162], [1.648, 1.972, 18.839], [0.781, 0.597, 16.887], [8.163, 2.376, 16.604], [3.622, 3.738, 12.961], [1.644, 9.154, 18.856]]}, "notes_on_the_results": {"known_limit": "Where our DFT code holds a lanthanide's 4f shell in the core, it uses pslibrary's PAW files with an added f projector. That projector was set by agreement with VASP, so a repeat in VASP isn't wholly independent. "}, "run_times": ["melt and quench of 2 cells with the learned potential PET-MAD, 64 runs (166 atoms): 2,149 to 7,914 s each on 4 vCPUs (AMD EPYC, Intel Xeon).", "r²SCAN relaxation in our DFT code, 128 runs (166 atoms): 129 to 959 s each on 16 vCPUs (AMD EPYC, Intel Xeon).", "HSE06 single point in our DFT code, 4 runs (166 atoms): 522 to 1,186 s each on 16 vCPUs (AMD EPYC, Intel Xeon)."]}